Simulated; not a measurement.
{"formula": "EuOs4Sb12", "space_group": "Im-3", "property": "a calculation that gave no result", "of": "relaxed structure and ground state", "method": {"name": "optB86b-vdW", "program": "VASP 6.6.1", "in_general": "The crystal is relaxed with density functional theory in VASP, a plane-wave PAW code, using optB86b-vdW, a nonlocal van der Waals functional, with spin. DFT starts from a learned potential's guess (PET-MAD or PET-OMat) where that lies near the starting structure, and from the starting structure too where the guess goes far. A few collinear magnetic orders are tried wherever a moment survives, and the relaxation keeps the starting symmetry unless such an order lowers it. All this is at 0 K, for perfectly ordered crystals, without zero-point energy, spin–orbit coupling or a Hubbard U. VASP gives the energies, forces and stresses, and our own optimiser moves the atoms and the cell, with the stress corrected for the finite cutoff."}, "notes": ["Its times may leave out other runs that it had begun."], "structure": {"relaxed_in": null, "starting_structure": "a calculated one from the Materials Project", "before_relaxation": {"space_group": "Im-3", "cell": {"a": 9.659}, "sites": [["Eu", "2a", 0, 0, 0], ["Os", "8c", 0.25, 0.25, 0.25], ["Sb", "24g", 0, 0.1569, 0.3396]]}}, "notes_on_the_results": {"notes": ["The electrons did not reach self-consistency."]}, "run_times": {"this_calculation": ["VASP, optB86b-vdW single point, 8 runs (spin-polarised): from 2.9 min (17 atoms, 3×3×3 k-mesh, light settings) to 3.6 h (68 atoms, 16 k-points, light settings) on 32 vCPUs, summing to 6.4 h.", "The learned potential PET-OMat, finite-difference Hessian to precondition DFT's relaxation (17 atoms): 8 s on 4 vCPUs (Intel Xeon).", "VASP, optB86b-vdW relaxation (17 atoms, 4×4×4 k-mesh, spin-polarised, 3 steps): 14 min on 32 vCPUs (AMD EPYC).", "VASP, optB86b-vdW single point with band energies, with its SCF unconverged, 2 runs (17 atoms, 108 k-points, spin-polarised): 31 to 95 min each on 32 vCPUs (AMD EPYC).", "VASP, check of an input that wasn't run, unfinished: 2 s on 32 vCPUs (Intel Xeon).", "Together these used 278 vCPU-hours."]}}